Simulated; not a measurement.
{"material": "amorphous As₁₆Se₅₃Te₃₁", "family": "selector and phase-change alloys", "design": {"base": "Se", "second": "Te", "second_percent": 31, "third": "As", "third_percent": 16, "fourth": null, "fourth_percent": 0}, "nominal_atomic_percent": {"As": 16.0, "Se": 53.0, "Te": 31.0}, "method": "A learned potential (a NEP) made 4 melts of about 100 atoms at 1400 K. The DFT code then cooled them on r²SCAN+rVV10's own forces, from 1200 to 300 K at 14 K/ps under 0.3 GPa, at Γ, with large-core PAW datasets, a cutoff of 300 eV, a smearing of 0.15 eV, steps of 10 fs and a loose convergence of the electrons. It then relaxed the atoms and the volume at 0 K, with its usual datasets. The load was chosen to bring six trial glasses near their measured densities when a learned potential cooled them. So fast a quench leaves more disorder than a real glass has, and the composition may really crystallise or unmix. The DFT code calculated the cells in r²SCAN+rVV10 at Γ, without spin. A cell counts as relaxed if no force is over 0.15 eV/Å. A learned potential proposes how the ions follow a strain or a field, and directions in which it slides are pinned. That can leave one cell's modulus a fifth too high. The moduli are Voigt's averages, an upper bound. Neighbours are counted within 0.4 Å of the sum of their covalent radii but not across four-membered rings, and their means are over the atoms. The mean bond length averages each kind of bond's median. The formation energy is from the elements' crystals, in the same build and at the same cutoff but on their own k-meshes, with no correction. The electrons' responses are plain r²SCAN's. ε∞ and the Born charges are by perturbation theory, on a shifted 2×2×2 mesh. The spectrum is the DFT code's, of independent electrons on a 2×2×2 mesh, with the empty bands raised by HSE06's shift. Tauc's line is fitted where α is 100,000 to 400,000 per cm. The index is at 1550 nm, from that spectrum alone. The index leaves out the defects' absorption, below the Tauc gap or under 0.25 eV in r²SCAN. From that cut up to the foot of the range of Tauc's fit, or to 0.2 eV above the cut if that is higher, ε₂ is capped by a curve of Tauc's form, (1 − cut/E)², which is scaled to meet the spectrum there, so that ε₂ falls to zero with no step. That shape is a choice. The index's standard error holds the cut and the cap still. A nearly gapless cell's index can be a fifth from the others'. In plain r²SCAN the mean gap of the cells is 0.96 eV at Γ, but 0.87 eV on the spectrum's mesh, so a gap at Γ can overstate a cell's band gap.", "check_against_measurements": "None of these values has been checked against measurements.", "density_g_per_cm3": {"mean": 4.804, "standard_error": 0.037, "cells": 4}, "youngs_modulus_gpa": null, "refractive_index": {"mean": 3.158, "standard_error": 0.034, "cells": 4}, "static_dielectric_constant": {"mean": 14.297, "standard_error": 0.366, "cells": 4}, "tauc_gap_ev": {"mean": 1.159, "standard_error": 0.038, "cells": 4}, "mean_coordination": {"mean": 2.195, "standard_error": 0.005, "cells": 4}, "mean_bond_length_angstrom": {"mean": 2.514, "standard_error": 0.003, "cells": 4}, "formation_energy_ev_per_atom": {"mean": 0.043, "standard_error": 0.001, "cells": 4}, "reuss_lower_bound_on_youngs_modulus_gpa": null, "neighbours": {"As": {"As": {"number": 0.125, "median_distance_angstrom": 2.493}, "Se": {"number": 2.422, "median_distance_angstrom": 2.423}, "Te": {"number": 0.453, "median_distance_angstrom": 2.661}}, "Se": {"As": {"number": 0.731, "median_distance_angstrom": 2.423}, "Se": {"number": 0.519, "median_distance_angstrom": 2.367}, "Te": {"number": 0.745, "median_distance_angstrom": 2.567}}, "Te": {"As": {"number": 0.234, "median_distance_angstrom": 2.661}, "Se": {"number": 1.274, "median_distance_angstrom": 2.567}, "Te": {"number": 0.613, "median_distance_angstrom": 2.77}}}, "spectrum": {"note": "Near and below the gap it includes the defect states that so fast a quench leaves. There one cell's transition can dominate, and so coarse a mesh can exaggerate it.", "photon_energy_ev": [0.2, 0.7, 1.2, 1.7, 2.2, 2.7, 3.2, 3.7, 4.2], "epsilon_2": [0.0, 0.0, 0.141, 3.212, 7.703, 10.42, 11.191, 10.792, 9.746]}, "each_cells_hse06_gap_between_levels_at_gamma_ev": [1.489, 1.329, 1.477, 1.164], "hse06_shift_of_the_spectrum_ev": 0.444, "each_cells_refractive_index": [3.093, 3.242, 3.18, 3.117], "notes_on_the_results": {"why_null": "Values of youngs_modulus_gpa and reuss_lower_bound_on_youngs_modulus_gpa that aren't known to be sound are left out.", "remarks": ["Cell 4 gave no elastic constants. They came out unstable, which this method's noise can cause.", "HSE06's highest filled and lowest empty levels at Γ may be a defect's.", "HSE06's shift is how much further apart it puts the six levels on each side of the gap, on average, than r²SCAN does.", "Tauc's line is fitted to the cells' mean r²SCAN spectrum of independent electrons, raised by HSE06's shift, where α is 100,000 to 400,000 cm⁻¹.", "The cells that have a spectrum have a mean density of 4.804 g/cm³.", "The index depends on the place and the shape of its cut. With a linear ramp from 0.2 eV below the cut to 0.2 eV above it, in place of the cap, it would be 3.159."]}, "run_times": ["melt and quench on a learned NEP in LAMMPS, and an anneal on PET-MAD-S 1.6, of which only 4 hot melts are used here, 6 runs (100 atoms): 678 to 1,324 s each on 4 vCPUs (AMD EPYC, Intel Xeon).", "r²SCAN+rVV10 dynamics in the DFT code, for one of a quench's four stages, 16 runs (100 atoms): 183 to 283 s each on one H100.", "r²SCAN+rVV10 relaxation, 4 runs (100 atoms): 399 to 1,202 s each on 8 vCPUs (Intel Xeon).", "r²SCAN optical spectrum and HSE06 levels in the DFT code, 4 runs (100 atoms): 125 to 209 s each on 16 vCPUs (AMD EPYC, Intel Xeon).", "r²SCAN+rVV10 elastic constants in the DFT code, with the ions' moves proposed by the learned potential PET-MAD-S 1.6, 3 runs (100 atoms): 270 to 361 s each on 16 vCPUs (AMD EPYC).", "r²SCAN response to a field in the DFT code, 4 runs (100 atoms): 22 to 25 s each on one H100.", "r²SCAN+rVV10 force constants in the DFT code, along moves proposed by the learned potential PET-MAD-S 1.6, 4 runs (100 atoms): 169 to 227 s each on 16 vCPUs (AMD EPYC).", "elastic constants in the DFT code, with no result: 357 s on 16 vCPUs (AMD EPYC)."]}